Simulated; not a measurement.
{"formula": "Nd2WO6", "space_group": "C2/c", "property": "electric field gradients and quadrupole couplings", "method": {"name": "r²SCAN", "program": "our DFT code", "known_error": "In our tests on 74 crystals, 83 quadrupole couplings of various elements lay typically 10% from the measured ones, and within 25% four times in five, though small ones can be far off."}, "notes": ["The gradients are for atoms at rest. Vzz is the tensor's principal value of largest size. A coupling is the size of eQVzz/h, for the isotope's tabulated quadrupole moment Q (Stone, IAEA, INDC(NDS)-0833, 2021). A site's number counts its element's sites in the structure's order.", "Spin–orbit coupling is left out, which can move the gradients at and beside W. In our tests it moved some heavy elements' by next to nothing, and Bi's in Bi₂Se₃ by over half.", "We haven't compared a gradient at W with measurement, so the known error doesn't cover it.", "Any hyperfine field from the 4f moments of Nd is left out.", "The remaining notes are on the crystal's structure and ground state.", "Nd is calculated as trivalent, with its 4f electrons held in the core, so their moment and levels are left out. Its PAW file is pslibrary's, regenerated with an added f projector that was set by agreement with VASP.", "The gap in r²SCAN is usually too narrow, but the 4f levels that are left out, above all Pr's and Tb's, can really lie inside a wide gap, and make the real one narrower still.", "The ground state's values with spin–orbit coupling are our DFT code's without it, plus the changes that VASP finds in r²SCAN, since our DFT code can't add it with our PAW files that hold 4f electrons in the core."], "caution": "Some of these results are doubtful; see the notes after them.", "values": {"sites": {"Nd1": {"Vzz_1e21_V_per_m2": null}, "Nd2": {"Vzz_1e21_V_per_m2": null}, "Nd3": {"Vzz_1e21_V_per_m2": null}, "W": {"Vzz_1e21_V_per_m2": 28.7, "asymmetry": 0.5}, "O1": {"Vzz_1e21_V_per_m2": 3.11, "asymmetry": 0.83, "Vzz_axis": "at 13° to its shortest bond (to W)", "isotope": "17O", "quadrupole_coupling_size_MHz": 1.92, "highest_NQR_line_MHz": 0.523}, "O2": {"Vzz_1e21_V_per_m2": 3.48, "asymmetry": 0.3, "Vzz_axis": "towards a neighbouring W", "isotope": "17O", "quadrupole_coupling_size_MHz": 2.15, "highest_NQR_line_MHz": 0.635}, "O3": {"Vzz_1e21_V_per_m2": -1.52, "asymmetry": 0.82, "Vzz_axis": "at 47° to its shortest bond (to Nd)", "isotope": "17O", "quadrupole_coupling_size_MHz": 0.943, "highest_NQR_line_MHz": 0.257}, "O4": {"Vzz_1e21_V_per_m2": 3.11, "asymmetry": 0.07, "Vzz_axis": "at 15° to its shortest bond (to W)", "isotope": "17O", "quadrupole_coupling_size_MHz": 1.93, "highest_NQR_line_MHz": 0.577}, "O5": {"Vzz_1e21_V_per_m2": 3.89, "asymmetry": 0.98, "isotope": "17O", "quadrupole_coupling_size_MHz": 2.41, "highest_NQR_line_MHz": 0.64}, "O6": {"Vzz_1e21_V_per_m2": -1.39, "asymmetry": 0.82, "Vzz_axis": "at 87° to its shortest bond (to W)", "isotope": "17O", "quadrupole_coupling_size_MHz": 0.863, "highest_NQR_line_MHz": 0.235}}}, "structure": {"cell": {"a": 16.706, "b": 11.428, "c": 5.547, "beta": 107.68}, "sites": [["Nd", "4e", 0, 0.1093, 0.25], ["Nd", "4e", 0, 0.6311, 0.25], ["Nd", "8f", 0.1742, 0.1156, 0.8849], ["W", "8f", 0.1522, 0.3534, 0.4376], ["O", "8f", 0.0778, 0.2404, 0.58], ["O", "8f", 0.0807, 0.4638, 0.4795], ["O", "8f", 0.0927, 0.0152, 0.0781], ["O", "8f", 0.1054, 0.2801, 0.1337], ["O", "8f", 0.2297, 0.2971, 0.727], ["O", "8f", 0.23, 0.4456, 0.3615]], "relaxed_in": "r²SCAN", "starting_structure": "a calculated one from the Materials Project"}, "ground_state": {"method": "r²SCAN", "program": "our DFT code", "energy_above_hull_meV_per_atom": 0, "magnetic_order_without_4f_moments": "none"}, "notes_on_the_results": {"notes": ["In 10²¹ V/m², Vzz comes out as −6.36 (asymmetry 0.41) at Nd1, +10.3 (asymmetry 0.46) at Nd2 and +14.8 (asymmetry 0.50) at Nd3. That isn't given as a value, since the 4f electrons are frozen as a round shell, which leaves out their own gradient.", "By Löwdin's projections, O2's p orbital along the axis of Vzz holds 1.55 electrons, and the two across it 1.67 each on average; O4's p orbital along the axis of Vzz holds 1.56 electrons, and the two across it 1.67 each on average; O5's p orbital along the axis of Vzz holds 1.56 electrons, and the two across it 1.69 each on average. These counts move charge from anions to cations, so they compare only between sites with like neighbours, and to about 0.03 electron. In our tests an imbalance of under 0.2 electron followed the gradient poorly.", "Where the asymmetry is near 1, Vzz's sign and axis say little."]}, "run_times": {"this_property": ["Our DFT code, r²SCAN single point with electric field gradients (36 atoms, 75 k-points): 34 s on 16 vCPUs (Intel Xeon).", "Our DFT code, r²SCAN single point (36 atoms, 75 k-points): 16 s on 16 vCPUs (AMD EPYC).", "Together these used 13 vCPU-minutes."]}}